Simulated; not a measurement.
{"formula": "La4RhPtTe2", "space_group": "P2/m", "property": "Bader charges", "method": {"name": "r²SCAN+rVV10, with Bader's analysis of the density", "program": "our DFT code", "known_error": "In our tests on over 100 crystals, our DFT code's and VASP's mean charges of an element differed by 0.01 e in the median, and by about 0.3 e at most, in perchlorates, where our DFT code's match a calculation with all the electrons."}, "notes": ["A Bader charge is not an oxidation state: in a salt it's usually smaller, and in an alloy it also counts how the atoms share the space.", "Our own script averages the atoms' charges, and gives any maximum of the density on a bond between two like atoms of a non-metal or metalloid to those atoms.", "Electrons between the atoms, as in an electride, count as an atom's unless the density has a maximum there.", "The values leave out spin–orbit coupling."], "caution": "The crystal's structure or ground state is in some doubt; see the notes after the results.", "values": {"mean_charges_e": {"La": 1.52, "Rh": -1.75, "Pt": -1.78, "Te": -1.27}, "mean_basin_volumes_Å3": {"La": 23.3, "Rh": 32.1, "Pt": 34.2, "Te": 41.5}}, "structure": {"cell": {"a": 7.417, "b": 4.27, "c": 8.036, "beta": 107.65}, "sites": [["La", "2m", 0.257, 0, 0.7868], ["La", "2n", 0.233, 0.5, 0.2115], ["Rh", "1a", 0, 0, 0], ["Pt", "1e", 0.5, 0.5, 0], ["Te", "1f", 0, 0.5, 0.5], ["Te", "1g", 0.5, 0, 0.5]], "relaxed_in": "r²SCAN+rVV10", "starting_structure": "a calculated one from the Alexandria database"}, "ground_state": {"method": "r²SCAN+rVV10", "program": "our DFT code", "energy_above_hull_meV_per_atom": 46, "magnetic_order": "none"}, "notes_on_the_results": {"notes": ["The remaining notes are on the crystal's structure and ground state.", "Spin–orbit coupling takes the ground state's density of states at the Fermi level from 0.75 to 0.59 per eV per atom. So large a change may come from a sharp peak, and is then unreliable."]}, "run_times": {"this_property": ["Our DFT code, r²SCAN+rVV10 single point with Bader charges (8 atoms, 384 k-points): 24 s on 16 vCPUs (AMD EPYC)."]}}